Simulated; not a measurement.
{"formula": "Sr2ZnSnN", "space_group": "P2_1/m", "property": "optical response and colour of a metal", "method": {"name": "r²SCAN+rVV10", "program": "dft", "known_error": "In our tests on 21 metals, its reflectance near 633 nm missed the measured one by 4 percentage points in the median, but by 19 to 28 in copper, TiN and AuAl₂, and in an earlier test by 38 in VN."}, "notes": ["The spectrum is that of independent particles, without local fields or spin–orbit coupling. The free electrons' damping isn't calculated, but taken as 0.1 eV. The transitions between bands are smeared by 0.1 eV, and their lifetimes, which would smooth peaks and dips, are left out.", "The lowest plasmon is taken as the first energy at which ε₁ rises through zero with an ε₂ under 2, or under 5 if that zero is sharp. The strongest peak of energy loss can lie far higher. Over 8 eV ε₁ often grazes zero, so the plasmon can be many eV wide, and another zero could have counted. Its energy hasn't been tested against measurement."], "caution": "Some of these results are doubtful; see the notes after them.", "values": {"unscreened_plasma_energy_of_free_electrons_eV": 2.55, "least_unscreened_plasma_energy_over_polarisations_eV": 0.79, "polarisation_of_plasmon_and_onset": "in the direction in which the crystal conducts best", "lowest_plasmon_eV": 9.43, "interband_onset_eV": null, "reflectance_percent": {"450 nm": 35, "550 nm": 41, "633 nm": 40, "650 nm": 40}, "permittivity_at_633_nm": {"ε1": 4.8, "ε2": 8.6}, "dip_in_reflectance": {"wavelength_nm": 460, "reflectance_percent": 34}, "interband_ε2": {"0.5 eV": 9.2, "0.75 eV": 7.7, "1 eV": 7.2, "1.25 eV": 2.9, "1.5 eV": 4.9, "2 eV": 8.1, "3 eV": 9.4, "5 eV": 5.3}, "colour_CIELAB": {"L*": 69, "a*": -3, "b*": 5, "C*": 6}, "sunlight_absorbed_by_an_opaque_piece_percent": 61, "daylight_through_a_10_nm_film_percent": 42, "width_of_hyperbolic_range_eV": 0.35, "absorption_of_a_small_sphere_in_water_um2_per_um3": {"400 to 700 nm": 18, "700 to 1350 nm": 4.7}, "mean_interband_ε2_from_800_to_2500_nm": 6.1}, "structure": {"cell": {"a": 7.39, "b": 3.879, "c": 9.308, "beta": 109.75}, "sites": [["Sr", "2e", 0.1868, 0.25, 0.3624], ["Sr", "2e", 0.1911, 0.25, 0.9717], ["Zn", "2e", 0.5579, 0.25, 0.7616], ["Sn", "2e", 0.6997, 0.25, 0.3046], ["N", "2e", 0.83, 0.25, 0.835]], "relaxed_in": "r²SCAN+rVV10", "starting_structure": "a calculated one from the Alexandria database"}, "ground_state": {"method": "r²SCAN+rVV10", "program": "dft", "energy_above_hull_meV_per_atom": 30, "magnetic_order": "none"}, "notes_on_the_results": {"notes": ["A reflectance is a flat surface's at normal incidence, and the colour is that of its mirror reflection in daylight. They and ε are means over polarisations. The film is free-standing, and the sunlight is AM1.5G. The sphere is far smaller than the wavelength, and a value for a range is a mean over photon energy. The dip is the lowest clear local minimum from 390 to 750 nm, and its place is only rough.", "The crystal is so anisotropic that the film is calculated from the whole tensor of ε, and not from its mean. The film's value is the daylight that passes through flat grains which are much wider than the wavelength, averaged over all their orientations, for unpolarised light that falls face on. A single crystal 10 nm thick would pass 37 to 45%, depending on its orientation. A film whose grains are far smaller than its thickness would pass 42%, by Bruggeman's effective medium. We haven't tested either model of the grains against a measured film, and grains of a size between them can give a value outside both.", "The free electrons' plasma energy is 2.55 eV (4.2 along b, 1.1 nearly perpendicular to the bc plane and 0.8 at 3° from c). The plasmon is given for light polarised in the direction in which the crystal conducts best. That polarisation's ε₁ first rises through zero at 1.42 eV, but with an ε₂ of 7.1 that is too damped to count as a plasmon. The lowest zero that is sharp, or has little loss, is the plasmon at 9.43 eV.", "Up to 8 eV, the mean ε₂ of the transitions between bands has local peaks of 10 at 1.8 eV and 9.7 at 2.9 eV. For light polarised in the direction in which the crystal conducts best, the ε₂ of the transitions between bands is already over 1 at 0.3 eV, the lowest energy that is looked at, so no onset is given. A clear window, in which it stays under 1 just above the plasmon, is looked for only where the plasmon lies under 5 eV.", "At 633 nm, by axis, ε is −4.7 + 13i along b, 8.6 + 7.9i at 52° from a and 11 + 5.2i at 32° from c. Depending on the polarisation, the reflectance runs from 31 to 55%, a contrast of 24 points.", "The absorption of a small sphere of it in water has no strong, clear peak between 0.5 and 5 eV, but rises to 55 μm² per μm³ by 5 eV. The sphere's plasmon needs ε₁ near −3.5 and a small ε₂.", "From 0.36 eV to 0.71 eV the crystal is hyperbolic: ε₁ is negative for one polarisation and positive for another, and in both larger in size than ε₂. The loss matters least at 0.44 eV, where ε is −73 + 44i along b and 6.8 + 3.7i perpendicular to the ab plane. Its lower end is set by the positive ε₁, and just beyond it ε is 4.7 + 4.9i perpendicular to the ab plane. Its upper end is set by the negative ε₁, and just beyond it ε is −22 + 22i along b.", "Its free electrons move almost only along one direction. Such a metal often opens a gap by a Peierls distortion, which needs a larger cell or less symmetry than the relaxation allows."]}, "run_times": {"this_property": ["r²SCAN+rVV10 single point with independent-particle optics (10 atoms, 240 k-points, 120-point k-mesh for the optics, 142 bands, k·p interpolation between the k-points): 33 s on 16 vCPUs (AMD EPYC)."]}}